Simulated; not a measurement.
{"formula": "Ba3Tm4O9", "space_group": "R32", "property": "spontaneous polarisation and its reversal", "method": {"name": "the symmetry of the structure as r²SCAN relaxed it, within 0.03 Å", "program": "our DFT code", "known_error": "A shallow polar well can be lost in this method, as that of SbSI, a real ferroelectric, was in our tests."}, "notes": ["The remaining notes are on the crystal's structure and ground state.", "A real form can lie above another if it is made at high pressure or temperature. DFT can also misrank two forms, as r²SCAN puts rutile above anatase, and hcp Co above bcc.", "Tm is calculated as trivalent, with its 4f electrons held in the core, so their moment and levels are left out. Its PAW file is pslibrary's, regenerated with an added f projector that was set by agreement with VASP.", "Tm's empty 4f level may really lie below the conduction band, and narrow the gap.", "The gap in r²SCAN is usually too narrow, unless a real 4f level lies inside it."], "values": {"spontaneous_polarisation_μC_per_cm2": 0}, "structure": {"cell": {"a": 6.012, "c": 24.972}, "sites": [["Ba", "3a", 0, 0, 0], ["Ba", "6c", 0, 0, 0.418], ["Tm", "6c", 0, 0, 0.1571], ["Tm", "6c", 0, 0, 0.2819], ["O", "9d", 0.5519, 0, 0], ["O", "18f", 0.0129, 0.4593, 0.4438]], "relaxed_in": "r²SCAN", "starting_structure": "a measured one from the Crystallography Open Database"}, "ground_state": {"method": "r²SCAN", "program": "our DFT code", "energy_above_hull_meV_per_atom": 10, "magnetic_order_without_4f_moments": "none"}, "notes_on_the_results": {"notes": ["The polar starting structure relaxes into one that isn't polar, and so has nothing to reverse.", "The remaining notes are on the crystal's structure and ground state.", "The crystal's relaxation began in space group R3 with 16 atoms in the primitive cell, and ended within 0.03 Å of the higher symmetry of space group R32.", "The crystal lies 10 meV per atom above another structure of this formula, one from our own calculations in space group R3."]}}